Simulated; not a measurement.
{"material": "amorphous CaSiO₃ on 4H-SiC", "family": "amorphous insulators on GaN and silicon carbide", "design": {"channel": "4H-SiC", "host": "Si", "guest": "Ca", "share": 0.5, "nitrogen": 0}, "what": "one cell of amorphous CaSiO₃", "formula": "Ca23O69Si23", "method": "Quenched from the melt with the learned potential PET-MAD, which also gave the vibrations, and relaxed with its cell in r²SCAN (our DFT code). The gap with vibrations is from one snapshot, so its difference from the gap at rest is noisy. A gap is at Γ. It passes over one filled level for every 20 anions, and up to as many empty ones that are spread over fewer than ten atoms. The optical permittivity is from r²SCAN in VASP.", "check_against_measurements": {"summary": "Barriers for holes were compared with 18 photoemission values from three groups, mostly of simple oxides on GaN. A change of insulator within one group's values was 0.63 eV off, against 1.03 eV for predicting no change, but among the metal oxides alone it was hardly better than predicting no change. Barriers for electrons failed the same check (1.6 eV off, no better than no change), and oxynitrides, the interface's own dipole and the other properties are unchecked.", "properties": {"barrier for holes": {"bar": "missed, with an error in a change of 0.63 eV, where 0.5 was allowed and predicting no change gives 1.03", "least_change_taken_as_resolved": "0.65 eV"}}, "failed": {"barrier for electrons": "an error in a change of 1.63 eV, against a bar of 0.50 and 1.60 for predicting no change"}}, "known_limit": "Against 12 measured cases on GaN and SiC, ten of this method's conduction edges were within about 0.8 eV, as often high as low. MgO's was about 3 eV too low, and that of an oxide of Al and Ti 1.5 eV too high. So a change in the barrier for electrons between insulators was no better than predicting none.", "caveats": ["By our own rule, a cell is partly crystallised if its cations' strongest Bragg peak is over half a perfect crystal's. Glassy ones have 0.15 to 0.4 of it, and some lie between.", "The hybrid's gaps of these glasses can miss those of real films by about 2 eV either way. Silica's is 9.9 eV against a measured 8.9 (Afanas'ev and Stesmans, 2000), and MgO's barriers on GaN are 2.3 eV for holes and 0.1 for electrons, against a measured 1.2 and 2.8 (Supardan and colleagues, 2019)."], "quench_ps": 13.8, "partly_crystallised": false, "density_g_cm3": 2.659, "optical_permittivity_zz": 2.583, "gap_ev": {"r2scan": 4.335, "hse06": 5.33, "dielectric_dependent_pbe0": 7.354, "dielectric_dependent_pbe0_with_vibrations": 7.326}, "cations": {"Ca": {"anions_around": 5.739, "median_bond_angstrom": 2.375}, "Si": {"anions_around": 4.0, "median_bond_angstrom": 1.632}}, "largest_force_left_ev_angstrom": 0.046, "structure_from_learned_potential": {"lattice_angstrom": [[11.923, 0.0, 0.0], [0.0, 11.923, 0.0], [0.0, 0.0, 11.923]], "sites_fractional": [["O", 0.9834, 0.6444, 0.4617], ["Ca", 0.1427, 0.9197, 0.5276], ["O", 0.6419, 0.522, 0.0321], ["O", 0.9704, 0.5112, 0.26], ["Ca", 0.1854, 0.2173, 0.2256], ["O", 0.6164, 0.2699, 0.0625], ["Si", 0.9391, 0.0584, 0.4205], ["Si", 0.9787, 0.0883, 0.9612], ["Si", 0.8919, 0.5404, 0.8006], ["O", 0.4493, 0.0781, 0.3734], ["O", 0.4756, 0.0889, 0.6371], ["Ca", 0.6493, 0.7818, 0.0329], ["O", 0.1927, 0.5518, 0.9988], ["Si", 0.5893, 0.1413, 0.0829], ["O", 0.6631, 0.9893, 0.4584], ["Si", 0.1879, 0.4151, 0.0322], ["Ca", 0.3, 0.4226, 0.6454], ["Si", 0.5309, 0.1791, 0.3253], ["O", 0.0637, 0.0267, 0.8781], ["Si", 0.4007, 0.9862, 0.0825], ["O", 0.6278, 0.2052, 0.4164], ["O", 0.8118, 0.6791, 0.001], ["O", 0.9933, 0.1225, 0.3073], ["O", 0.9176, 0.1883, 0.8968], ["O", 0.7643, 0.8914, 0.1482], ["Si", 0.9505, 0.4267, 0.1589], ["O", 0.4921, 0.8981, 0.133], ["O", 0.7756, 0.7206, 0.3864], ["Si", 0.7879, 0.0039, 0.0837], ["O", 0.2362, 0.6809, 0.596], ["O", 0.3249, 0.1241, 0.8027], ["Si", 0.6584, 0.6764, 0.3307], ["O", 0.0897, 0.7388, 0.9424], ["O", 0.3759, 0.573, 0.7348], ["O", 0.0296, 0.07, 0.5195], ["O", 0.1624, 0.6101, 0.7825], ["O", 0.3343, 0.8979, 0.3642], ["Ca", 0.8403, 0.53, 0.4183], ["Si", 0.3294, 0.0297, 0.3249], ["O", 0.6446, 0.6969, 0.1973], ["O", 0.3497, 0.5143, 0.4882], ["Ca", 0.7835, 0.8476, 0.5332], ["Ca", 0.4548, 0.7107, 0.2112], ["O", 0.0511, 0.8674, 0.6847], ["Ca", 0.3488, 0.4278, 0.3022], ["Ca", 0.0313, 0.3228, 0.8495], ["Si", 0.6819, 0.9045, 0.7555], ["O", 0.3107, 0.2407, 0.6118], ["O", 0.6571, 0.5404, 0.3516], ["O", 0.8372, 0.4646, 0.0896], ["O", 0.9386, 0.3888, 0.4941], ["Ca", 0.0946, 0.491, 0.4151], ["O", 0.9132, 0.436, 0.7151], ["O", 0.2735, 0.7704, 0.1855], ["Si", 0.9364, 0.1677, 0.1924], ["Ca", 0.6193, 0.414, 0.2092], ["O", 0.0238, 0.1365, 0.0888], ["O", 0.6855, 0.1504, 0.6221], ["O", 0.9976, 0.5287, 0.8912], ["O", 0.3167, 0.7767, 0.7953], ["Ca", 0.6428, 0.3556, 0.8988], ["Ca", 0.3845, 0.2567, 0.9191], ["O", 0.1269, 0.8246, 0.3558], ["Ca", 0.4931, 0.8965, 0.5153], ["Ca", 0.6321, 0.9191, 0.2756], ["O", 0.7843, 0.4971, 0.8761], ["O", 0.3257, 0.0423, 0.1883], ["O", 0.2699, 0.0166, 0.6212], ["O", 0.0234, 0.2561, 0.6665], ["Si", 0.345, 0.6477, 0.5081], ["O", 0.8308, 0.1331, 0.4591], ["Si", 0.2788, 0.6648, 0.7308], ["O", 0.6226, 0.8479, 0.6447], ["Si", 0.497, 0.5353, 0.0275], ["Ca", 0.9518, 0.7628, 0.3195], ["O", 0.675, 0.0524, 0.0246], ["Si", 0.7741, 0.5541, 0.0064], ["O", 0.4783, 0.2941, 0.2858], ["O", 0.591, 0.1126, 0.2189], ["O", 0.4407, 0.7214, 0.5651], ["Ca", 0.0424, 0.6812, 0.6287], ["O", 0.8882, 0.9866, 0.9927], ["Ca", 0.5117, 0.7175, 0.7498], ["Ca", 0.228, 0.9555, 0.8136], ["O", 0.3201, 0.9383, 0.988], ["Ca", 0.96, 0.0647, 0.7024], ["O", 0.3056, 0.6866, 0.3796], ["Ca", 0.937, 0.8266, 0.8491], ["O", 0.9051, 0.9298, 0.4029], ["O", 0.0538, 0.3997, 0.0723], ["O", 0.2246, 0.0948, 0.3708], ["O", 0.2046, 0.3438, 0.9182], ["Si", 0.3425, 0.1219, 0.6686], ["O", 0.1916, 0.3398, 0.3608], ["O", 0.814, 0.9263, 0.7244], ["Si", 0.9953, 0.3789, 0.6147], ["O", 0.8909, 0.6605, 0.7456], ["O", 0.918, 0.3005, 0.2052], ["O", 0.2657, 0.3686, 0.13], ["O", 0.469, 0.6653, 0.998], ["Si", 0.7001, 0.1159, 0.4906], ["O", 0.8209, 0.1046, 0.1708], ["O", 0.5606, 0.7653, 0.374], ["Ca", 0.2869, 0.7544, 0.9991], ["O", 0.4636, 0.1057, 0.0373], ["O", 0.5548, 0.2369, 0.7902], ["Ca", 0.1587, 0.2147, 0.5026], ["O", 0.1133, 0.4481, 0.6081], ["O", 0.6552, 0.8138, 0.8516], ["O", 0.4636, 0.5168, 0.1599], ["Si", 0.5829, 0.1301, 0.7137], ["O", 0.6222, 0.0237, 0.788], ["Si", 0.1063, 0.6118, 0.9085], ["Si", 0.2489, 0.7954, 0.314], ["O", 0.4695, 0.4352, 0.9415]]}, "structure_after_r2scan": {"lattice_angstrom": [[12.023, 0.193, 0.033], [0.193, 11.553, -0.294], [0.033, -0.294, 12.02]], "sites_fractional": [["O", 0.9547, 0.6731, 0.4939], ["Ca", 0.169, 0.9229, 0.5194], ["O", 0.6408, 0.5064, 0.0328], ["O", 0.9696, 0.5354, 0.2742], ["Ca", 0.1866, 0.2191, 0.2164], ["O", 0.6099, 0.2704, 0.0765], ["Si", 0.9319, 0.0527, 0.4069], ["Si", 0.9654, 0.1228, 0.9625], ["Si", 0.8947, 0.5295, 0.809], ["O", 0.4433, 0.0745, 0.3753], ["O", 0.4923, 0.1095, 0.6314], ["Ca", 0.6314, 0.7913, 0.0301], ["O", 0.1917, 0.5564, 0.997], ["Si", 0.5808, 0.1397, 0.0912], ["O", 0.6716, 0.9847, 0.4739], ["Si", 0.1873, 0.4186, 0.036], ["Ca", 0.3026, 0.4061, 0.6381], ["Si", 0.5259, 0.1738, 0.331], ["O", 0.0577, 0.0948, 0.8682], ["Si", 0.3909, 0.9915, 0.078], ["O", 0.6197, 0.2001, 0.4239], ["O", 0.7973, 0.6791, 0.0077], ["O", 0.9889, 0.1235, 0.3038], ["O", 0.8883, 0.2313, 0.9282], ["O", 0.7746, 0.8947, 0.1231], ["Si", 0.9524, 0.4425, 0.1719], ["O", 0.4792, 0.8947, 0.1165], ["O", 0.776, 0.7253, 0.365], ["Si", 0.7881, 0.0162, 0.073], ["O", 0.2304, 0.6801, 0.5962], ["O", 0.3288, 0.1292, 0.7856], ["Si", 0.6577, 0.6757, 0.3217], ["O", 0.062, 0.7381, 0.9496], ["O", 0.3713, 0.5661, 0.7263], ["O", 0.0221, 0.0468, 0.5037], ["O", 0.1595, 0.619, 0.7855], ["O", 0.3317, 0.8879, 0.3496], ["Ca", 0.8363, 0.5345, 0.4274], ["Si", 0.327, 0.026, 0.3231], ["O", 0.6446, 0.6957, 0.1903], ["O", 0.3413, 0.503, 0.4883], ["Ca", 0.7969, 0.8279, 0.529], ["Ca", 0.4574, 0.7265, 0.212], ["O", 0.0876, 0.8991, 0.6842], ["Ca", 0.3417, 0.4365, 0.2966], ["Ca", 0.049, 0.2993, 0.8339], ["Si", 0.6943, 0.8919, 0.7466], ["O", 0.2977, 0.2192, 0.5898], ["O", 0.6595, 0.5408, 0.3531], ["O", 0.8397, 0.475, 0.1023], ["O", 0.9442, 0.3917, 0.4912], ["Ca", 0.0958, 0.5017, 0.4338], ["O", 0.9068, 0.4278, 0.7123], ["O", 0.2674, 0.7508, 0.1811], ["Si", 0.9324, 0.1803, 0.1969], ["Ca", 0.6107, 0.4123, 0.2151], ["O", 0.0185, 0.1515, 0.0909], ["O", 0.6987, 0.1629, 0.6269], ["O", 0.0069, 0.5118, 0.887], ["O", 0.3173, 0.7774, 0.7967], ["Ca", 0.703, 0.3074, 0.9191], ["Ca", 0.3947, 0.2608, 0.9172], ["O", 0.1257, 0.8098, 0.3592], ["Ca", 0.4974, 0.8954, 0.5179], ["Ca", 0.6958, 0.9099, 0.2929], ["O", 0.7923, 0.4865, 0.8864], ["O", 0.3222, 0.0496, 0.1898], ["O", 0.3206, 0.985, 0.6068], ["O", 0.0135, 0.2403, 0.652], ["Si", 0.3399, 0.6412, 0.508], ["O", 0.8278, 0.1383, 0.4512], ["Si", 0.2746, 0.6639, 0.7295], ["O", 0.6323, 0.8222, 0.6437], ["Si", 0.4975, 0.5328, 0.0299], ["Ca", 0.9581, 0.7456, 0.3163], ["O", 0.6713, 0.0581, 0.0186], ["Si", 0.7676, 0.5492, 0.0141], ["O", 0.4731, 0.2924, 0.2924], ["O", 0.5886, 0.1023, 0.2223], ["O", 0.4374, 0.7149, 0.561], ["Ca", 0.0331, 0.7172, 0.6557], ["O", 0.888, 0.0078, 0.9787], ["Ca", 0.5086, 0.7068, 0.7396], ["Ca", 0.225, 0.9666, 0.8089], ["O", 0.3043, 0.9487, 0.9868], ["Ca", 0.9645, 0.0463, 0.6901], ["O", 0.305, 0.6744, 0.3779], ["Ca", 0.8817, 0.8031, 0.9025], ["O", 0.8836, 0.9293, 0.368], ["O", 0.0587, 0.4141, 0.0907], ["O", 0.2173, 0.0869, 0.3715], ["O", 0.202, 0.3371, 0.9243], ["Si", 0.3552, 0.1133, 0.6536], ["O", 0.1828, 0.3476, 0.355], ["O", 0.8253, 0.9074, 0.7121], ["Si", 0.9909, 0.3714, 0.6132], ["O", 0.8913, 0.6563, 0.7661], ["O", 0.9184, 0.3177, 0.222], ["O", 0.2678, 0.3715, 0.1297], ["O", 0.4755, 0.6681, 0.9997], ["Si", 0.7026, 0.1186, 0.496], ["O", 0.8174, 0.1194, 0.1662], ["O", 0.5648, 0.7724, 0.3713], ["Ca", 0.293, 0.7524, 0.9959], ["O", 0.458, 0.1089, 0.0401], ["O", 0.5729, 0.2377, 0.8066], ["Ca", 0.1404, 0.2194, 0.4874], ["O", 0.1134, 0.4297, 0.6144], ["O", 0.6807, 0.8162, 0.8543], ["O", 0.4648, 0.5245, 0.1629], ["Si", 0.5964, 0.1364, 0.7142], ["O", 0.633, 0.0182, 0.7729], ["Si", 0.1008, 0.6109, 0.9097], ["Si", 0.2455, 0.781, 0.3092], ["O", 0.4538, 0.4368, 0.9453]]}, "run_times": ["r²SCAN and HSE06 on the channel's crystal in our DFT code (8 atoms): 8 s on 16 vCPUs (Intel Xeon).", "melt, quench and vibrations of the glass with PET-MAD, 6 runs (115 atoms): 2,171 to 2,565 s each on 4 vCPUs (AMD EPYC).", "r²SCAN relaxation of the glass in our DFT code, 6 runs (115 atoms): 167 to 772 s each on 16 vCPUs (AMD EPYC, Intel Xeon).", "levels of the glass in our DFT code, once with HSE06 and twice with dielectric-dependent PBE0, 6 runs (115 atoms): 275 to 864 s each on 16 vCPUs (AMD EPYC, Intel Xeon).", "melt and quench of the insulator on the channel with PET-MAD, 10 runs (285 atoms): 817 to 3,492 s each on 16 vCPUs (AMD EPYC, Intel Xeon).", "r²SCAN relaxation of the stack in our DFT code, 10 runs (381 atoms): 195 to 561 s each on 16 vCPUs (AMD EPYC, Intel Xeon)."]}